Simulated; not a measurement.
{"title": "On α-cristobalite SiO₂(101) with 4.9 F per nm², HBr hands one Br to one Si atom, and leaves with one of the surface's halogen atoms", "sort": "barrier of a ligand exchange", "process": "A model of a step in thermal atomic layer etching. Materials and reagents are varied systematically, so this pair needn't be a known or workable etch.", "equation": "F* + HBr → Br* + HF", "notation": "A star marks what is bound to the surface. Each gas is the one written molecule, though some would condense or form dimers, as those of Al and Ga do strongly.", "surface": "α-cristobalite SiO₂(101) with 4.9 F per nm². The reacting atom is one of the top Si atoms, chosen for its bonds to F. It starts with 3 O and 1 F as neighbours, of which 1 F is terminal. Only paths that hand the ligand to that atom were searched.", "series": [{"series": "On fluorides and fluorinated surfaces, HBr hands one Br to a metal atom, and leaves with one of the surface's halogen atoms", "what_changes": "the surface", "here": "α-cristobalite SiO₂(101) with 4.9 F per nm²"}, {"series": "On α-cristobalite SiO₂(101) with 4.9 F per nm², a reagent hands one Br to one Si atom, and leaves with one of the surface's halogen atoms", "what_changes": "the reagent", "here": "HBr"}, {"series": "On α-cristobalite SiO₂(101) with 4.9 F per nm², HL hands one L to one Si atom, and leaves with one of the surface's halogen atoms", "what_changes": "the ligand L", "here": "Br"}], "method": {"slab": "The slab was cut from the bulk crystal, with two sheets of tetrahedra. Its lowest layers are held at the bulk's places, and their cut bonds are capped with H. Its top was annealed with the learned potential PET-MAD-S 1.6, and r²SCAN+rVV10 then chose among several forms. For this record DFT relaxed all but the 40 held atoms of the slab's 104 (Si₃₂H₈O₅₆F₈), in a periodic cell of 12.86 by 12.86 Å at 99° (1.63 nm²) that is 22.5 Å high.", "dft": "Plane-wave PAW DFT, with a cutoff of 570 eV (around which the plane waves fade out), the Γ point alone, Gaussian smearing of 0.02 eV and a dipole correction. Each gas is one molecule in a box, at the same cutoff. Structures were converged on r²SCAN+rVV10's own forces, to 0.03 eV/Å unless a doubt says otherwise, by our optimiser, in which a learned potential only chooses the next point. Each energy is then a single point with a search for lower electronic states, magnetic ones included. The values in HSE06-D3(BJ), rev-vdW-DF2, RPBE and ωB97M-V are such single points on r²SCAN+rVV10's structures, and not those methods' own minima or saddles. RPBE has no dispersion term, so can put a state that dispersion binds, as it does a large adsorbed molecule, far too high.", "search": "Paths were searched with the potential PET-MAD (PET-MAD-S 1.6, learned from r²SCAN without spin), with D3(BJ) added. From 1 choice of reacting atoms it relaxed 204 poses with the bonds half made, tried to climb from 16 of them to saddles, and drove the bonds from 20 other starts, and found 36 paths, repeats included. 3 of the lowest paths were then tried in DFT. The record gives one that runs downhill from the gas if there is one, and otherwise the lowest, preferring those without side reactions. Each saddle has a negative curvature in DFT, and was followed down on both sides. A lower path, or another reaction altogether, may exist. Any barrier between the gas and the path's start wasn't searched for in DFT. Where a path's products lie above its saddle, it was ranked mostly by their energy in the potential. The potential also searched for deeper bound states, from about 30 starts in which the ligand had already passed. By the potential, none was deep enough for its rise to the products to exceed the path's largest.", "clusters": "A value “on a cluster” is the slab's in ωB97M-V, plus the named method's less ωB97M-V's on H4BrFO3Si, which is cut from each structure around the reacting atoms, with H on its 3 cut bonds. A gas is its own cluster. Those runs are the DFT code's, all-electron and scalar-relativistic, with the functionals in x2c-TZVPPall with added diffuse functions, and with no counterpoise correction. CCSD(T) is on restricted Hartree–Fock orbitals, with a frozen core and frozen natural orbitals, in x2c-TZVPPall, and MP2 adds the step to x2c-QZVPPall with diffuse functions, without extrapolating. Whatever the cluster leaves out, such as most of a molecule's binding by dispersion, stays the hybrid's. As a test of the cut, the change from r²SCAN+rVV10 to ωB97M-V in the barrier differs by 0.00 eV between cluster and slab, or 0% of that value.", "zero_point_terms": "They are harmonic, from the vibrations of 7 atoms at and around the reacting bonds, with all the others held.", "warnings": "The optimiser's points go through the program's interface for dynamics, which can warn of a trajectory's energy whenever the search jumps to an unrelated structure. A real change of electronic state at a given structure shows against its single point, and is then listed as a doubt."}, "known_errors": ["This sort missed our check against the temperatures at which chlorosilanes begin to exchange Cl for F on fluoride powders, which tests only an order. Over 14 cases, the path's highest point over the free reagent in r²SCAN+rVV10 put 16 of 22 like pairs (73%) in the measured order, where the mark was 75% and chance gives 50%. No other reagent or sort of surface was tested. Si(CH₃)₄, which doesn't react, lay above SiCl₄ on 5 of the 5 fluorides that have both values, where the mark was 5 of 6. No single step's measured barrier was found.", "A search with twice the effort and another seed led DFT to a highest saddle or a product over 0.1 eV lower in 8 of 28 repeated cases (by up to 1.19 eV), and to another sort of outcome in 3. On bare oxides alone, it found a lower one in 4 of 7. A finer k-mesh changed 14 cases' energies by 0.003 eV on average (0.4% of their mean size), and by at most 0.01.", "Molecules and crystals passed our check of the changes between like cases, against measured or tabulated enthalpies, which include the vibrations that these energies lack. r²SCAN+rVV10's mean errors, with their shares of the enthalpies' mean size, were 0.17 eV (5%) for 19 sublimations of halides, 0.10 eV (9%) for 13 gaseous dimers and adducts, 0.31 eV (33%) for 9 gas reactions that each exchange two to four F for Cl (half of it from InF₃ alone) and 0.33 eV (35%) for 4 reactions that form gaseous acetylacetonates. In the first two groups its values mostly lie above the enthalpies. On r²SCAN+rVV10's structures the four shares were 4, 8, 50 and 52% in HSE06-D3(BJ); 11, 10, 39 and 46% in rev-vdW-DF2; 43, 42, 41 and 53% in RPBE; 4, 5, 35 and 24% in ωB97M-V.", "Energies are electronic ones, extrapolated to no smearing, with no zero-point, thermal or entropy terms and no spin–orbit coupling. They hold for this slab and coverage, and the slab's size wasn't varied for this case."], "reacting_bonds": {"site_and_mechanism": "H goes to a terminal F of the same Si atom", "bonds_to_form": ["Br106–Si82", "H105–F102"], "bonds_to_break": ["H105–Br106"], "bonds_free_to_break_or_stay": ["F102–Si82"]}, "outcome": "One saddle was found on the path.", "values": [{"quantity": "barrier", "definition": "The energy of the saddle less that of the path's start.", "eV": {"r²SCAN+rVV10": 1.81, "CCSD(T) on a cluster": 2.12, "HSE06-D3(BJ)": 1.85, "rev-vdW-DF2": 1.71, "RPBE": 1.8, "ωB97M-V": 1.95}, "agreement": "The slab's 4 methods with dispersion span 0.24 eV, or 13% of r²SCAN+rVV10's value.", "zero_point_term_to_add_eV": {"r²SCAN+rVV10": -0.02}}, {"quantity": "saddle's energy from the gas", "definition": "The energy of the saddle less that of the reactants apart. It's negative where the saddle lies below the gas's level.", "eV": {"r²SCAN+rVV10": 1.58, "CCSD(T) on a cluster": 1.9, "HSE06-D3(BJ)": 1.6, "rev-vdW-DF2": 1.53, "RPBE": 1.9, "ωB97M-V": 1.72}, "agreement": "The slab's 4 methods with dispersion agree on the sign, and span 0.19 eV, or 12% of r²SCAN+rVV10's value. RPBE, without dispersion, has the same sign as r²SCAN+rVV10.", "zero_point_term_to_add_eV": {"r²SCAN+rVV10": 0.0}}, {"quantity": "reverse barrier", "definition": "The energy of the saddle less that of the path's end.", "eV": {"r²SCAN+rVV10": 1.19, "CCSD(T) on a cluster": 1.47, "HSE06-D3(BJ)": 1.3, "rev-vdW-DF2": 1.13, "RPBE": 1.23, "ωB97M-V": 1.34}, "agreement": "The slab's 4 methods with dispersion span 0.21 eV, or 18% of r²SCAN+rVV10's value.", "zero_point_term_to_add_eV": {"r²SCAN+rVV10": -0.07}}, {"quantity": "largest rise", "definition": "Each method's own largest rise from one state to a later one, between the reactants and the products, among the states that it calculated. In r²SCAN+rVV10 it's from the path's start to the saddle.", "eV": {"r²SCAN+rVV10": 1.81, "CCSD(T) on a cluster": 2.12, "HSE06-D3(BJ)": 1.85, "rev-vdW-DF2": 1.71, "RPBE": 1.9, "ωB97M-V": 1.95}, "agreement": "The slab's 4 methods with dispersion span 0.24 eV, or 13% of r²SCAN+rVV10's value.", "zero_point_term_to_add_eV": {"r²SCAN+rVV10": -0.02}}, {"quantity": "adsorption energy", "definition": "The energy of the path's start less that of the reactants apart. It's negative where the gas binds, before it reacts. Only places near the reacting sites were searched.", "eV": {"r²SCAN+rVV10": -0.23, "CCSD(T) on a cluster": -0.22, "HSE06-D3(BJ)": -0.25, "rev-vdW-DF2": -0.18, "RPBE": 0.1, "ωB97M-V": -0.23}, "agreement": "The slab's 4 methods with dispersion agree on the sign, and span 0.07 eV, or 30% of r²SCAN+rVV10's value. RPBE, without dispersion, has the opposite sign to r²SCAN+rVV10.", "zero_point_term_to_add_eV": {"r²SCAN+rVV10": 0.02}}, {"quantity": "reaction energy", "definition": "The energy of the products apart less that of the reactants apart. It's negative where the step releases energy. The surface after was relaxed from this path's end, and may not be in its lowest form.", "eV": {"r²SCAN+rVV10": 0.61, "CCSD(T) on a cluster": 0.61, "HSE06-D3(BJ)": 0.45, "rev-vdW-DF2": 0.55, "RPBE": 0.6, "ωB97M-V": 0.57}, "agreement": "The slab's 4 methods with dispersion agree on the sign, and span 0.16 eV, or 26% of r²SCAN+rVV10's value. RPBE, without dispersion, has the same sign as r²SCAN+rVV10.", "zero_point_term_to_add_eV": {"r²SCAN+rVV10": 0.03}}, {"quantity": "reaction energy before anything leaves", "definition": "The energy of the path's end less that of the reactants apart.", "eV": {"r²SCAN+rVV10": 0.38, "CCSD(T) on a cluster": 0.43, "HSE06-D3(BJ)": 0.3, "rev-vdW-DF2": 0.4, "RPBE": 0.68, "ωB97M-V": 0.38}, "agreement": "The slab's 4 methods with dispersion agree on the sign, and span 0.10 eV, or 26% of r²SCAN+rVV10's value. RPBE, without dispersion, has the same sign as r²SCAN+rVV10.", "zero_point_term_to_add_eV": {"r²SCAN+rVV10": 0.08}}, {"quantity": "desorption energy of what leaves", "definition": "The energy of the products apart less that of the path's end. It includes the surface's relaxation afterwards, and no barrier to it was searched for.", "eV": {"r²SCAN+rVV10": 0.23, "CCSD(T) on a cluster": 0.18, "HSE06-D3(BJ)": 0.15, "rev-vdW-DF2": 0.14, "RPBE": -0.07, "ωB97M-V": 0.18}, "agreement": "The slab's 4 methods with dispersion agree on the sign, and span 0.09 eV, or 39% of r²SCAN+rVV10's value. RPBE, without dispersion, has the opposite sign to r²SCAN+rVV10.", "zero_point_term_to_add_eV": {"r²SCAN+rVV10": -0.04}}], "rate_constants": {"about": "log₁₀ of rates in s⁻¹ over one saddle at one site, by harmonic transition-state theory. Each takes its method's energies, and r²SCAN+rVV10's quantum vibrations of the atoms that the zero-point terms cover, with those under 50 cm⁻¹ raised to that. The spread is that of the methods with dispersion. It isn't the whole error, since tunnelling, other paths, anharmonic motion and the other atoms' entropy are left out. None is given where a barrier is too low for the theory, or from a molecule that the method binds by under 3kT. They haven't been checked against measurements, and aren't rates of growth or etching.", "tables": [{"of": "From the gas over the saddle. It's for a free site and an ideal gas at 1 Torr, and holds while adsorbed molecules mostly desorb again. None is given where they would mostly fill the site.", "rates": [{"celsius": 150, "log10_per_second": {"r²SCAN+rVV10": -16.4, "CCSD(T) on a cluster": -20.2, "HSE06-D3(BJ)": -16.7, "rev-vdW-DF2": -15.8, "RPBE": -20.2, "ωB97M-V": -18.1}, "spread_in_decades": 4.4}, {"celsius": 250, "log10_per_second": {"r²SCAN+rVV10": -12.7, "CCSD(T) on a cluster": -15.9, "HSE06-D3(BJ)": -13.0, "rev-vdW-DF2": -12.3, "RPBE": -15.9, "ωB97M-V": -14.1}, "spread_in_decades": 3.6}, {"celsius": 350, "log10_per_second": {"r²SCAN+rVV10": -10.3, "CCSD(T) on a cluster": -12.9, "HSE06-D3(BJ)": -10.5, "rev-vdW-DF2": -9.9, "RPBE": -12.9, "ωB97M-V": -11.4}, "spread_in_decades": 3.0}]}, {"of": "From the path's start over the saddle. The molecule can desorb instead, so this doesn't rank gases by how readily they react.", "rates": [{"celsius": 150, "log10_per_second": {"r²SCAN+rVV10": -9.8, "CCSD(T) on a cluster": -13.5, "HSE06-D3(BJ)": -10.3, "rev-vdW-DF2": -8.6, "RPBE": null, "ωB97M-V": -11.5}, "spread_in_decades": 4.9}, {"celsius": 250, "log10_per_second": {"r²SCAN+rVV10": -5.8, "CCSD(T) on a cluster": -8.8, "HSE06-D3(BJ)": -6.2, "rev-vdW-DF2": -4.8, "RPBE": null, "ωB97M-V": -7.2}, "spread_in_decades": 4.0}, {"celsius": 350, "log10_per_second": {"r²SCAN+rVV10": -3.1, "CCSD(T) on a cluster": -5.6, "HSE06-D3(BJ)": -3.4, "rev-vdW-DF2": null, "RPBE": null, "ωB97M-V": -4.2}}]}, {"of": "Backwards from the path's end over the saddle. The molecule can desorb instead, so this doesn't rank gases by how readily they react.", "rates": [{"celsius": 150, "log10_per_second": {"r²SCAN+rVV10": -2.0, "CCSD(T) on a cluster": -5.2, "HSE06-D3(BJ)": null, "rev-vdW-DF2": null, "RPBE": null, "ωB97M-V": -3.7}}, {"celsius": 250, "log10_per_second": {"r²SCAN+rVV10": 0.5, "CCSD(T) on a cluster": -2.2, "HSE06-D3(BJ)": null, "rev-vdW-DF2": null, "RPBE": null, "ωB97M-V": -0.9}}, {"celsius": 350, "log10_per_second": {"r²SCAN+rVV10": 2.2, "CCSD(T) on a cluster": null, "HSE06-D3(BJ)": null, "rev-vdW-DF2": null, "RPBE": null, "ωB97M-V": null}}]}]}, "states": {"about": "All of these are r²SCAN+rVV10's, unless a key names another method. An atom's number is its place in the cell, and a bonded neighbour is any atom within about 1.3 times the sum of the covalent radii, which at a saddle can be a mere contact. Energies count from the surface before the step, with any arriving gas far away. An imaginary wavenumber is from DFT's curvature along a direction that the optimiser's model gave, so its size is a lower limit. Stiff vibrations are the harmonic ones above 1300 cm⁻¹, of the atoms around the reacting bonds alone. A slab's gap and edges are those of the whole thin slab at its k-points, surface states and underside included, so they aren't the material's own. Where a molecule has no bound empty level, its LUMO is a state of its box. The dipole is the whole cell's, and is positive where its positive end is on top.", "in_order": [{"state": "the surface before the step", "is": "a minimum", "lengths_Å": {"F102–Si82": 1.57}, "bonded_neighbours_Å": {"Si82": "F102 1.57, O86 1.61, O80 1.61, O58 1.62", "F102": "Si82 1.57"}, "bader_charges_e": {"Si82": 3.37, "F102": -0.86}, "gap_eV": {"r²SCAN+rVV10": 7.07, "HSE06-D3(BJ)": 8.23}, "band_edges_from_the_vacuum_eV": {"r²SCAN+rVV10": {"highest_filled": -9.39, "lowest_empty": -2.32}, "HSE06-D3(BJ)": {"highest_filled": -10.29, "lowest_empty": -2.06}}, "dipole_e_Å": -1.07}, {"state": "the arriving gas", "is": "a molecule of HBr", "lengths_Å": {"H105–Br106": 1.42}, "stiff_vibrations_per_cm": [2637], "bonded_neighbours_Å": {"H105": "Br106 1.42", "Br106": "H105 1.42"}, "bader_charges_e": {"H105": 0.13, "Br106": -0.13}, "homo_lumo_gap_eV": {"r²SCAN+rVV10": 6.8, "HSE06-D3(BJ)": 7.32}}, {"state": "the path's start", "is": "a minimum", "energy_eV": -0.23, "lengths_Å": {"Br106–Si82": 3.93, "H105–F102": 3.0, "H105–Br106": 1.42, "F102–Si82": 1.57}, "stiff_vibrations_per_cm": [2616], "bonded_neighbours_Å": {"Si82": "F102 1.57, O86 1.60, O80 1.61, O58 1.62", "F102": "Si82 1.57", "H105": "Br106 1.42", "Br106": "H105 1.42"}, "bader_charges_e": {"Si82": 3.37, "F102": -0.86, "H105": 0.15, "Br106": -0.12, "sum over the atoms from the gas": 0.02}, "gap_eV": {"r²SCAN+rVV10": 5.75, "HSE06-D3(BJ)": 6.59}, "dipole_e_Å": -1.02}, {"state": "the saddle", "is": "a saddle", "energy_eV": 1.58, "lengths_Å": {"Br106–Si82": 2.53, "H105–F102": 1.11, "H105–Br106": 1.72, "F102–Si82": 1.86}, "angles_deg": {"H105–Br106–Si82": 59, "F102–Si82–Br106": 72, "Br106–H105–F102": 135, "Si82–F102–H105": 93}, "imaginary_wavenumber_per_cm": 366, "stiff_vibrations_per_cm": [1535], "bonded_neighbours_Å": {"Si82": "O80 1.61, O86 1.62, O58 1.64, F102 1.86, Br106 2.53", "F102": "H105 1.11, Si82 1.86", "H105": "F102 1.11, Br106 1.72", "Br106": "H105 1.72, Si82 2.53"}, "bader_charges_e": {"Si82": 3.27, "F102": -0.79, "H105": 0.58, "Br106": -0.54}, "gap_eV": {"r²SCAN+rVV10": 5.85, "HSE06-D3(BJ)": 6.69}, "dipole_e_Å": -0.89}, {"state": "the path's end", "is": "a minimum", "energy_eV": 0.38, "lengths_Å": {"Br106–Si82": 2.19, "H105–F102": 0.93, "H105–Br106": 2.77, "F102–Si82": 4.99}, "stiff_vibrations_per_cm": [3979], "bonded_neighbours_Å": {"Si82": "O86 1.61, O80 1.61, O58 1.62, Br106 2.19", "F102": "H105 0.93", "H105": "F102 0.93", "Br106": "Si82 2.19"}, "bader_charges_e": {"Si82": 3.25, "F102": -0.73, "H105": 0.72, "Br106": -0.71}, "gap_eV": {"r²SCAN+rVV10": 6.4, "HSE06-D3(BJ)": 7.26}, "dipole_e_Å": -0.99}, {"state": "the surface after the step", "is": "a minimum", "lengths_Å": {"Br106–Si82": 2.17}, "bonded_neighbours_Å": {"Si82": "O86 1.61, O80 1.62, O58 1.62, Br106 2.17", "Br106": "Si82 2.17"}, "bader_charges_e": {"Si82": 3.25, "Br106": -0.71}, "gap_eV": {"r²SCAN+rVV10": 6.18, "HSE06-D3(BJ)": 7.04}, "band_edges_from_the_vacuum_eV": {"r²SCAN+rVV10": {"highest_filled": -8.39, "lowest_empty": -2.21}, "HSE06-D3(BJ)": {"highest_filled": -8.99, "lowest_empty": -1.95}}, "dipole_e_Å": -0.97}, {"state": "the leaving gas", "is": "a molecule of HF", "lengths_Å": {"H105–F102": 0.92}, "stiff_vibrations_per_cm": [4093], "bonded_neighbours_Å": {"F102": "H105 0.92", "H105": "F102 0.92"}, "bader_charges_e": {"F102": -0.72, "H105": 0.72}, "homo_lumo_gap_eV": {"r²SCAN+rVV10": 9.74, "HSE06-D3(BJ)": 10.74}}]}, "structures": {"about": "Positions in Å of the reacting groups and the atoms that hold them, with the vacuum along +z. The minima and saddles are r²SCAN+rVV10's. The slab is periodic in its plane, so two bonded atoms may be printed a cell apart.", "the path's start": "O58 3.65 1.49 11.75; O80 2.21 3.57 12.38; Si82 3.50 2.72 12.80; O86 4.83 3.63 12.82; F102 3.28 2.15 14.25; H105 2.25 4.64 15.59; Br106 3.25 5.63 15.42", "the saddle": "O58 3.75 1.66 11.72; O80 2.18 3.63 12.39; Si82 3.45 2.77 12.88; O86 4.82 3.65 12.84; F102 2.60 1.39 13.78; H105 2.62 1.93 14.76; Br106 3.31 3.40 15.33", "the path's end": "O58 3.65 1.56 11.69; O80 2.16 3.58 12.39; Si82 3.47 2.73 12.79; O86 4.76 3.70 12.84; F102 0.97 -1.05 14.88; H105 1.67 -0.45 14.86; Br106 3.19 1.87 14.79"}, "run_times": ["search for a molecule's low forms with the learned potential OrbMol-v2, 2 runs (2 atoms): 9 to 16 s each on 8 vCPUs (AMD EPYC).", "search for the step's paths with the learned potential PET-MAD and D3(BJ) (106 atoms): 2,423 s on 16 vCPUs (AMD EPYC).", "r²SCAN+rVV10 relaxation, with the learned potential PET-MAD choosing the steps, 6 runs (104 to 106 atoms): 38 to 269 s each on 16 vCPUs (AMD EPYC, Intel Xeon).", "r²SCAN+rVV10 single point, with a search for lower electronic states, 9 runs (104 to 106 atoms): 46 to 228 s each on 16 vCPUs (AMD EPYC, Intel Xeon).", "r²SCAN+rVV10 relaxation of a molecule in the DFT code, with the learned potential PET-MAD choosing the steps, 3 runs (2 atoms): 12 to 20 s each on 8 vCPUs (AMD EPYC).", "r²SCAN+rVV10 single point of a molecule in the DFT code, with a search for lower electronic states, 5 runs (2 atoms): 13 to 36 s each on 8 vCPUs (AMD EPYC).", "r²SCAN+rVV10 search for saddles and their ends in the DFT code, with the learned potential PET-MAD choosing the steps (106 atoms): 1,731 s on 16 vCPUs (Intel Xeon).", "rev-vdW-DF2 single point of a molecule in the DFT code, with a search for lower electronic states, 4 runs (2 atoms): 14 to 19 s each on 8 vCPUs (AMD EPYC).", "RPBE single point of a molecule in the DFT code, with a search for lower electronic states, 4 runs (2 atoms): 8 to 9 s each on 8 vCPUs (AMD EPYC).", "HSE06-D3(BJ) single point of a molecule in the DFT code, with a search for lower electronic states, 4 runs (2 atoms): 13 to 21 s each on 8 vCPUs (AMD EPYC).", "ωB97M-V single point of a molecule in the DFT code, with a search for lower electronic states, 4 runs (2 atoms): 32 to 66 s each on 8 vCPUs (AMD EPYC).", "rev-vdW-DF2 single point, with a search for lower electronic states, 3 runs (104 atoms): 32 to 107 s each on 16 vCPUs (AMD EPYC, Intel Xeon).", "RPBE single point, with a search for lower electronic states, 3 runs (104 atoms): 21 to 32 s each on 16 vCPUs (AMD EPYC).", "HSE06-D3(BJ) single point, with a search for lower electronic states (104 atoms): 20 s on one H200.", "ωB97M-V single point, with a search for lower electronic states (104 atoms): 26 s on one H200.", "rev-vdW-DF2 single points on 4 structures in the DFT code, with a search for lower electronic states (106 atoms): 120 s on 16 vCPUs (AMD EPYC).", "RPBE single points on 4 structures in the DFT code, with a search for lower electronic states (106 atoms): 186 s on 16 vCPUs (AMD EPYC).", "HSE06-D3(BJ) single points on 4 structures in the DFT code, with a search for lower electronic states (106 atoms): 1,515 s on 16 vCPUs (Intel Xeon).", "ωB97M-V single points on 4 structures in the DFT code, with a search for lower electronic states (106 atoms): 1,897 s on 16 vCPUs (AMD EPYC).", "r²SCAN+rVV10 force constants by finite differences in the DFT code, 5 runs (104 to 106 atoms): 203 to 714 s each on 16 vCPUs (AMD EPYC, AMD EPYC 9755, Intel Xeon).", "r²SCAN+rVV10 force constants by finite differences in the DFT code, 2 runs (2 atoms): 31 to 41 s each on 8 vCPUs (AMD EPYC).", "search for bound states with the learned potential PET-MAD and D3(BJ) (106 atoms): 192 s on 16 vCPUs (Intel Xeon).", "HSE06-D3(BJ) single point, with a search for lower electronic states, 2 runs (104 atoms): 127 to 380 s each on 16 vCPUs (AMD EPYC, Intel Xeon).", "ωB97M-V single point, with a search for lower electronic states, 2 runs (104 atoms): 360 to 997 s each on 16 vCPUs (AMD EPYC, Intel Xeon).", "search for low forms with the learned potential PET-MAD and D3(BJ) (104 atoms): 1,753 s on 16 vCPUs (AMD EPYC).", "r²SCAN+rVV10 relaxation of a molecule in the DFT code, with the learned potential OrbMol-v2 choosing the steps, 2 runs (2 atoms): 12 to 13 s each on 16 vCPUs (AMD EPYC).", "single points of a molecule or a capped cluster in HSE06-D3(BJ), ωB97M-V, r²SCAN+rVV10, in a triple-zeta basis, in the DFT code, 7 runs (2 to 10 atoms): 3 to 11 s each on 8 vCPUs (AMD EPYC).", "CCSD(T) of a molecule or a capped cluster in a triple-zeta basis, with MP2 in a quadruple-zeta one, in the DFT code, 3 runs (2 to 8 atoms): 3 to 19 s each on 8 vCPUs (AMD EPYC).", "CCSD(T) of a molecule or a capped cluster in a triple-zeta basis, with MP2 in a quadruple-zeta one, in the DFT code, 4 runs (8 to 10 atoms): 25 to 98 s each on 16 vCPUs (AMD EPYC, Intel Xeon)."]}